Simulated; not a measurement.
{"property": "capture of carriers at a defect's level", "host": "hexagonal La₂O₃", "formula": "La2O3", "space_group": "P-3m1", "defect": "Mn on a site of La", "symbol": "Mn_La", "level": "(+1/0)", "method": "Every value is calculated by DFT, and not measured, in our plane-wave PAW DFT code. Each is under its method's name: the screened hybrid HSE06; DD-r²SCAN, which is r²SCAN with a share of 1/ε∞ = 0.225 of unscreened exact exchange; the middle-range hybrid HISS; or plain r²SCAN, whose gap is too narrow. The cell has 120 sites, on r²SCAN's lattice, with one mean-value k-point and smooth cutoffs centred on 510 eV (HSE06 and HISS) and 540 eV (DD-r²SCAN and r²SCAN). Each charge's start came from a search of many sites, shapes and spins in r²SCAN and HSE06. HSE06 relaxed those starts. To find two states that a downhill path joins, one charge's structure is then given the other charge and relaxed. Each method relaxed both states at those spins, and followed each along the line through the minima, with closed shells kept unpolarised. Lower electronic states were searched for at both minima's structures, and not at the other points. The points take a looser SCF tolerance than the default, which moved a test's energy by under 0.2 meV. Where the carrier leaves its orbital on the defect, the difference of the two curves is extended as a straight line. Levels have Kumagai and Oba's correction (Phys. Rev. B 89, 195205), and count from that method's own band edges. The ions beyond the cell are added, as a second vibration that a point charge displaces, to the relaxation energies, Huang–Rhys factors, light, barriers and cross-sections. Cross-sections follow Alkauskas, Yan and Van de Walle (Phys. Rev. B 90, 075202), on each method's anharmonic curves. All take HSE06's electron–phonon coupling with the bands within 26 meV of the edge, uncorrected for the cell's charge, and a point charge's Sommerfeld factor at HSE06's harmonic mean mass. That analysis is by our own code. There is no spin–orbit coupling, dispersion term, vibrational entropy or narrowing of the gap by vibrations.", "lab_check": {"result": "This kind missed most of the marks that were set before it was compared with measurements. Only its levels passed. The figures are HSE06's, mostly for Si, Ge and GaN, and no gate oxide or silicon nitride was checked.", "levels": "Passed in HSE06 and DD-r²SCAN, and missed in the other two. 55 of 57 were found, and missed by 0.13 eV on average (10% of the gap), and by up to 0.67. DD-r²SCAN's missed by 0.13, HISS's by 0.18 and r²SCAN's by 0.28. Differences within a host missed by 0.14 eV, which is 90% of their mean size, though those over 0.2 eV had the right sign in 93% of pairs. The only three in oxides (Ga₂O₃ and ZnO) were all about 0.4 eV too shallow (34 to 71% of their depth). HSE06's gaps of GaN and AlN are 8% too narrow, and the other hybrids' 5 to 16% too wide. Oxides' gaps may be further off.", "relaxation_energies": "Missed. 20 were too large by 0.17 eV on average (53% of the measured mean), as an offset and not a factor, and the other hybrids' were larger still. In GaN about 0.07 eV of that comes from how the measured ones are defined. Changes within a host were good to 28%, and those over 0.1 eV had the right sign in 96% of pairs. Ten phonon energies were 37% too low, largely as they leave out the ions beyond the cell.", "light": "Missed. All 16 energies were too low, by 0.45 eV on average (17%; DD-r²SCAN's missed by 12% and HISS's by 11%) and by up to 1.3 in ZnO, though changes over 0.2 eV within a host all had the right sign. Ten widths in GaN were within 11% on average, but their order was unreliable.", "cross_sections": "Missed badly. 30 of 44 got a value. The 16 that release under three times their relaxation energy were off by a median factor of 10, and by up to 10⁵. The other 14 were off by a median factor of about 6,000, and by up to 10¹⁰ or more, nearly all too low, as were all 7 at attractive centres.", "barriers": "Missed. The cross-sections' own had a value for only 11, which missed by 0.02 eV on average, or as much as their size. Of the 16 classical barriers on the curves, 8 were under 0.1 eV, and the rest were 0.12 to 2.3 eV. So a high barrier or a small cross-section here doesn't show that the real capture is slow."}, "known_error": "A random sample, of 69 levels of 25 defects, was repeated in HSE06 in a cell about twice as large, at one k-point. In gaps over 2 eV the levels moved by 0.3% of the gap on average, the relaxation energies by 1.5% of their mean and the barriers by 5% of theirs. In narrower gaps those were 1.3%, 7% and 27%, the last mostly in a few cases. Cross-sections typically moved under twofold, but at worst by over 10⁵ (in Ge). By the later, fuller set of those repeats, about one in nine distances between the minima, and one in seven Huang–Rhys factors, moved by 10% or more. Searching 26 crossings in all coordinates changed their barriers by about 20% of their mean, and lowered 5 by over 0.1 eV. In a small cell, VASP's HSE06 repeated 172 sums of the two relaxation energies to 0.3% of their mean in the wider gaps, and to 0.5% in the narrower. In one more it ended in another electronic state, and was 55% higher. A barrier that rests on an extended curve is rough. Searching 47 defects again, with three times the random moves, found a state that was over 0.1 eV lower at 5 of their 154 stable charges (3%), all in oxides.", "definitions": "Q is the mass-weighted distance along the straight line from the higher charge's minimum (x = 0) to the lower's (x = 1). A charge's relaxation energy is its energy at the other's structure above its own minimum. Its phonon energy is from the cell's curvature along Q about that minimum, and its Huang–Rhys factor counts the phonons in its relaxation. A barrier on the curves is the least classical energy at which the two states meet, with the carrier at its band's edge. Tunnelling or a crossing off the line can make a real activation energy far lower, and a repulsive centre's field adds to it. Marcus's is (released − λ)²/4λ, for the mean relaxation energy λ, where the two are within twofold. A capture is inverted if it releases more than the final charge's relaxation energy. Light's energies are vertical ones, between the level and that band's edge. They're given where they lie in the gap and both charges keep the carrier on the defect, and don't show that it glows. A width is at half height, for a Gaussian. It takes one vibration along the line for all those in the cell, and so is narrower than they would give wherever soft and stiff ones both take part. A cross-section is for direct capture by many phonons alone, into one final structure, and is the coefficient over √(3kT/m), with the density-of-states mass. It leaves out capture through excited or hydrogen-like states, other vibrations, Auger capture and light, so a real one can be far larger. The carrier is taken to be in its band, though many oxides trap holes by themselves. A host's atom between the sites, with an empty site beside it, has sometimes just swung aside by about 1 Å, with its bonds whole. A small v is a vacancy.", "notes_with_values_in_HSE06_unless_they_name_another_method": ["In this host HSE06 traps a hole with no defect, about 0.29 eV from its band's edge. So a defect binds one only by as much as its level is deeper than that.", "Some of these results are doubtful; see the notes after them."], "band_gap_eV": {"HSE06": 5.24, "DD-r²SCAN": 6.03, "HISS": 5.89, "r²SCAN": 4.23}, "level_above_valence_band_eV": {"HSE06": 0.64, "DD-r²SCAN": 1.18, "HISS": 1.2, "r²SCAN": 0.99}, "distance_between_the_minima_u½Å": {"HSE06": 3.67, "DD-r²SCAN": 3.62, "HISS": 3.69, "r²SCAN": 7.59}, "longest_move_of_an_atom_Å": {"HSE06": 0.2, "DD-r²SCAN": 0.19, "HISS": 0.2, "r²SCAN": 0.84}, "part_of_each_relaxation_energy_from_ions_beyond_the_cell_eV": 0.31, "states": [{"charge": 1, "net_spin_μB": 3, "structure_in_HSE06": "One Mn lies 0.91 Å from a 7-fold site of La, with 4 O at 1.89 to 1.93 Å.", "relaxation_is_a_rough_one_from_an_extended_curve_in": "HSE06 and r²SCAN", "relaxation_energy_eV": {"HSE06": 0.94, "DD-r²SCAN": 1.03, "HISS": 1.12, "r²SCAN": 1.8}, "phonon_energy_meV": {"HSE06": 21, "DD-r²SCAN": 22, "HISS": 22, "r²SCAN": 41}, "Huang_Rhys_factor": {"HSE06": 35.0, "DD-r²SCAN": 38.0, "HISS": 41.0, "r²SCAN": 42.0}}, {"charge": 0, "net_spin_μB": 4, "structure_in_HSE06": "One Mn lies 0.93 Å from a 7-fold site of La, with 4 O at 1.89 to 1.93 Å.", "relaxation_energy_eV": {"HSE06": 1.13, "DD-r²SCAN": 1.17, "HISS": 1.22, "r²SCAN": 1.74}, "phonon_energy_meV": {"HSE06": 24, "DD-r²SCAN": 24, "HISS": 25, "r²SCAN": 15}, "Huang_Rhys_factor": {"HSE06": 40.0, "DD-r²SCAN": 40.0, "HISS": 42.0, "r²SCAN": 98.0}}], "electron_capture": {"reaction": "Mn_La(+1) + e⁻ → Mn_La(0)", "centre": "attractive", "energy_released_eV": {"HSE06": 4.6, "DD-r²SCAN": 4.86, "HISS": 4.69, "r²SCAN": 3.24}, "barrier_on_the_curves_eV": {"HSE06": "over 2.5", "DD-r²SCAN": "over 2.5", "HISS": "over 2.5"}, "Marcus's_barrier_eV": {"HSE06": "over 2.5", "DD-r²SCAN": "over 2.5", "HISS": "over 2.5", "r²SCAN": 0.31}, "emitted_light_eV": {"HSE06": 3.47, "DD-r²SCAN": 3.68, "HISS": 3.47, "r²SCAN": 1.5}, "its_width_at_0_K_eV": {"HSE06": 0.46, "DD-r²SCAN": 0.47, "HISS": 0.48, "r²SCAN": 0.48}, "absorbed_light_that_frees_the_carrier_eV": {"DD-r²SCAN": 5.89, "HISS": 5.81}, "doubts_on_the_cross_section": "In HSE06 the capture releases over three times its relaxation energy, where one vibration gives far too little, and other routes usually take over. The coupling along the line is very weak, as it is where symmetry forbids it, so other vibrations, or a band just past the edge, may carry the capture. An attractive centre often captures much faster through its hydrogen-like states.", "direct_multiphonon_cross_section_at_300_K_cm²": {"HSE06": "under 1e-24", "DD-r²SCAN": "under 1e-24", "HISS": "under 1e-24"}, "in_HSE06": {"coupling_eV_per_u½Å": 0.0025, "coupling_taken_at": "Mn_La(+1)", "Sommerfeld_factor_at_300_K": 6.4}}, "hole_capture": {"reaction": "Mn_La(0) + h⁺ → Mn_La(+1)", "centre": "neutral", "energy_released_eV": {"HSE06": 0.64, "DD-r²SCAN": 1.18, "HISS": 1.2, "r²SCAN": 0.99}, "barrier_rests_on_an_extended_curve_in": "HSE06, DD-r²SCAN, HISS and r²SCAN", "barrier_on_the_curves_eV": {"HSE06": 0.03, "DD-r²SCAN": 0.01, "HISS": 0.0}, "Marcus's_barrier_eV": {"HSE06": 0.04, "DD-r²SCAN": 0.0, "HISS": 0.0, "r²SCAN": 0.09}, "emitted_light_eV": {"DD-r²SCAN": 0.14, "HISS": 0.08}, "absorbed_light_that_frees_the_carrier_eV": {"HSE06": 1.77, "DD-r²SCAN": 2.35, "HISS": 2.42, "r²SCAN": 2.72}, "direct_multiphonon_cross_section_at_300_K_cm²": {"HSE06": 3e-15, "DD-r²SCAN": 8.1e-15, "HISS": 8.8e-15}, "its_range_among_the_hybrids_in_decades": 0.5, "in_HSE06": {"coupling_eV_per_u½Å": 0.013, "coupling_taken_at": "Mn_La(+1)", "Sommerfeld_factor_at_300_K": 1.0, "coefficient_at_300_K_cm³_per_s": 2.4e-08, "cross_section_cm²": {"150 K": 3.6e-15, "450 K": 2.7e-15}, "its_activation_energy_near_300_K_eV": -0.01}}, "agreement_between_methods": {"the_level_lies": {"in the gap's lower half": "HSE06, DD-r²SCAN, HISS and r²SCAN"}, "the_lower_barrier_on_the_curves_is": {"the hole's": "HSE06, DD-r²SCAN, HISS and r²SCAN"}, "the_electron's_capture_is": {"inverted": "HSE06, DD-r²SCAN, HISS and r²SCAN"}, "the_hole's_capture_is": {"not inverted": "HSE06 and r²SCAN", "inverted": "DD-r²SCAN and HISS"}, "range_of_λ_among_the_hybrids_as_percent_of_its_mean": 12}, "atoms_in_HSE06": {"orbital_that_takes_the_carrier": "By Löwdin's projections at x = 0.5 and one k-point, which can make like atoms differ, it has 72% on O6 (mostly p) and 5% on La9 (mostly d), and 7% on the half of the atoms that is furthest from the defect.", "bonds_and_near_distances_that_change_most_Å_from_+1_to_0": ["La9–O6 2.701 → 2.416", "Mn1–O6 3.51 → 3.70", "O6–La7 2.806 → 2.650", "La8–O7 2.697 → 2.844", "La9–O9 2.297 → 2.413", "O6–La5 2.726 → 2.624", "O7–La6 2.696 → 2.614"], "columns": "atom | place at x = 0, in Å from the defect's middle | move to x = 1, in Å | moments at x = 0 and 1, in μB | Bader charges likewise", "nearest_atoms": ["Mn1 | 0.00 0.00 0.00 | -0.01 -0.01 -0.02 | 3.69 3.69 | 1.75 1.75", "O1 | 0.69 -1.75 -0.20 | 0.00 -0.01 -0.02 | 0.05 0.05 | -1.34 -1.34", "O2 | -1.13 1.50 -0.15 | -0.04 -0.04 -0.06 | 0.03 0.05 | -1.33 -1.34", "O3 | 0.55 0.33 -1.81 | 0.01 0.00 -0.02 | 0.04 0.04 | -1.34 -1.35", "O4 | -0.99 -0.57 1.55 | 0.00 -0.01 -0.03 | 0.03 0.04 | -1.38 -1.38", "O5 | 2.69 1.57 -0.17 | 0.04 -0.03 -0.04 | -0.01 0.01 | -1.37 -1.38", "La1 | -1.26 -3.04 0.42 | -0.01 0.00 0.00 | 0.01 0.01 | 2.13 2.13", "La2 | -3.27 0.42 0.43 | 0.00 -0.01 -0.01 | 0.01 0.01 | 2.13 2.13", "La3 | 0.71 -1.88 -2.72 | 0.00 -0.01 -0.01 | 0.01 0.01 | 2.14 2.14", "La4 | -1.28 1.58 -2.72 | 0.00 -0.01 -0.01 | 0.01 0.01 | 2.14 2.14", "O6 | 0.73 2.78 2.01 | -0.06 0.18 0.07 | -0.83 0.00 | -0.87 -1.45", "O7 | 2.93 -0.91 2.12 | -0.01 -0.06 -0.04 | 0.00 0.00 | -1.45 -1.45", "La5 | -1.23 1.50 3.40 | 0.07 0.09 -0.04 | 0.01 0.01 | 2.16 2.16", "La6 | 2.67 -2.98 0.42 | 0.01 0.01 0.00 | 0.01 0.01 | 2.15 2.15", "La7 | -1.29 3.85 0.39 | 0.07 -0.04 0.03 | 0.00 0.01 | 2.15 2.15", "La8 | 2.74 1.45 3.42 | -0.05 0.09 -0.02 | 0.00 0.00 | 2.16 2.15", "O8 | -1.21 3.77 4.03 | -0.08 0.05 0.09 | -0.02 0.00 | -1.39 -1.39", "La9 | 0.71 5.05 3.46 | 0.00 -0.10 -0.01 | -0.03 0.00 | 2.13 2.13", "O9 | 0.70 7.27 4.08 | 0.00 0.01 0.00 | -0.02 0.00 | -1.39 -1.40"]}, "curves_in_HSE06": {"columns": "x | Q in u½Å | the cell's energy in eV above its own minimum, of Mn_La(+1) | of Mn_La(0). Brackets mark a point that the curve leaves out, as one charge's electrons are changing their state there or before it, and a dash one that wasn't obtained.", "points": ["-1.90 | -6.96 | 2.603 | 6.139", "-1.40 | -5.12 | 1.402 | 4.332", "-0.92 | -3.37 | 0.603 | 2.857", "-0.45 | -1.66 | 0.146 | 1.689", "0.00 | 0.00 | 0.000 | 0.827", "0.25 | 0.92 | 0.043 | 0.475", "0.50 | 1.84 | 0.167 | 0.216", "0.75 | 2.75 | 0.361 | 0.055", "1.00 | 3.67 | (0.576) | 0.000", "1.40 | 5.14 | (0.751) | 0.152", "1.79 | 6.57 | – | 0.619", "2.17 | 7.95 | – | 1.423", "2.54 | 9.32 | – | 2.627"]}, "host_crystal": {"primitive_cell_Å": ["3.9352 0.0000 0.0000", "-1.9676 3.4080 0.0000", "0.0000 0.0000 6.1270"], "supercell_matrix": [[2, 4, 0], [2, -2, 0], [-1, -2, -2]], "nearest_image_Å": 13.6, "means_over_directions_in_r²SCAN": {"optical_permittivity": 4.45, "static_permittivity": 26.2, "mean_longitudinal_optical_phonon_meV": 64}, "masses_of_one_band_and_valley_in_HSE06": {"electron": {"density_of_states": 1.0, "harmonic_mean": 1.0}, "hole": {"density_of_states": 2.3, "harmonic_mean": 1.9}}}, "notes_on_the_results": {"notes_with_values_in_HSE06_unless_they_name_another_method": ["This Mn_La(+1) lies 0.70 eV above the lowest that was found at that charge, and so is metastable. The level between the two charges' lowest states is at 1.34 eV from the valence band's edge.", "Mn_La(+1) is never the lowest charge (a negative U), by at least 0.10 eV: +2 and 0 are equal at 1.44 eV from the valence band's edge.", "Mn_La(+1) has opposed moments, and may be a broken-symmetry stand-in for its true spin state.", "In r²SCAN an atom ended over 0.25 Å from its start, so the values are for another structure than HSE06's.", "In r²SCAN an atom moves by over 0.6 Å, so one straight vibration describes the change only roughly.", "With no defect, this host traps two holes in HSE06 as an O–O bond, and this level is little deeper than that, if at all. "]}, "run_times": ["HSE06 relaxation and search for lower electronic states in our DFT code, 4 runs (120 atoms): 27 to 53 s each on one H100.", "HSE06 in our DFT code: both charges' relaxations, the points of both curves, and the searches for lower electronic states (120 atoms): 248 s on one H100.", "HSE06 relaxation of the perfect supercell, and band edges in the primitive cell, in our DFT code (120 atoms): 19 s on one H200.", "HSE06 electron–phonon couplings with the band edges in our DFT code (120 atoms): 261 s on one H100.", "DD-r²SCAN in our DFT code: both charges' relaxations, the points of both curves, and the searches for lower electronic states (120 atoms): 293 s on one H100.", "DD-r²SCAN relaxation of the perfect supercell, and band edges in the primitive cell, in our DFT code (120 atoms): 19 s on one H200.", "HISS in our DFT code: both charges' relaxations, the points of both curves, and the searches for lower electronic states (120 atoms): 291 s on one H100.", "HISS relaxation of the perfect supercell, and band edges in the primitive cell, in our DFT code (120 atoms): 31 s on one H200.", "r²SCAN in our DFT code: both charges' relaxations, the points of both curves, and the searches for lower electronic states (120 atoms): 2,024 s on 32 vCPUs (Intel Xeon).", "r²SCAN relaxation of the perfect supercell, and band edges in the primitive cell, in our DFT code (120 atoms): 18 s on 32 vCPUs (AMD EPYC)."]}